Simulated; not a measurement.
{"formula": "ThC", "space_group": "Fm-3m", "property": "cell", "units": {"volume": "Å³ per atom", "a": "Å"}, "notes": ["A calculated cell leaves out zero-point and thermal expansion, unless its method names them.", "The starting structure is a calculated one from the Materials Project, with 2 atoms in the primitive cell.", "A method without structure_from relaxed the crystal itself. Its time sums all of its runs on this crystal, with any search of magnetic orders. A method with structure_from starts from that ground state, whose runs its time leaves out, and so does one with relaxed_again_from, which then relaxes the crystal by its own method. Runs on elements and free atoms, which many crystals share, are mostly left out too. Machines differ, so like runs' times can differ severalfold. K-points are counted before symmetry."], "caution": "Some of these results are doubtful; see the notes after them.", "calculated": {"learned potentials": [{"method": "MACE-MPA-0 (a learned potential that was trained on PBE), at its own relaxed structure and not DFT's", "program": "UPET 0.3.1; MACE 0.3.16; ASE 3.30", "calculation": "a look by learned potentials", "caution": "Some of these results are doubtful; see the notes after them.", "values": {"volume": 19.06}, "vCPU_hours": 0.35, "longest_run": "The learned potentials MACE-MPA-0, PET-MAD, PET-OMat and PET-OMATPES, relaxation in each (38 atoms): 35 s on 4 vCPUs (AMD EPYC)", "time_is_shared_with": ["PET-MAD", "PET-OMATPES", "PET-OMat"]}, {"method": "PET-MAD (a learned potential that was trained on r²SCAN), at its own relaxed structure and not DFT's", "program": "UPET 0.3.1; MACE 0.3.16; ASE 3.30", "calculation": "a look by learned potentials", "caution": "Some of these results are doubtful; see the notes after them.", "values": {"volume": 18.41}, "vCPU_hours": 0.35, "longest_run": "The learned potentials MACE-MPA-0, PET-MAD, PET-OMat and PET-OMATPES, relaxation in each (38 atoms): 35 s on 4 vCPUs (AMD EPYC)", "time_is_shared_with": ["PET-OMATPES", "PET-OMat", "MACE-MPA-0"]}, {"method": "PET-OMat (a learned potential that was trained on PBE), at its own relaxed structure and not DFT's", "program": "UPET 0.3.1; MACE 0.3.16; ASE 3.30", "calculation": "a look by learned potentials", "caution": "Some of these results are doubtful; see the notes after them.", "values": {"volume": 19.17}, "vCPU_hours": 0.35, "longest_run": "The learned potentials MACE-MPA-0, PET-MAD, PET-OMat and PET-OMATPES, relaxation in each (38 atoms): 35 s on 4 vCPUs (AMD EPYC)", "time_is_shared_with": ["PET-MAD", "PET-OMATPES", "MACE-MPA-0"]}, {"method": "PET-OMATPES (a learned potential that was trained on r²SCAN), at its own relaxed structure and not DFT's", "program": "UPET 0.3.1; MACE 0.3.16; ASE 3.30", "calculation": "a look by learned potentials", "caution": "Some of these results are doubtful; see the notes after them.", "values": {"volume": 19.29}, "vCPU_hours": 0.35, "longest_run": "The learned potentials MACE-MPA-0, PET-MAD, PET-OMat and PET-OMATPES, relaxation in each (38 atoms): 35 s on 4 vCPUs (AMD EPYC)", "time_is_shared_with": ["PET-MAD", "PET-OMat", "MACE-MPA-0"]}], "the local density approximation": [{"method": "LDA", "program": "our DFT code", "values": {"volume": 18.24, "a": 5.265}, "vCPU_hours": 0.026, "longest_run": "Our DFT code, LDA relaxation (2 atoms, 18×18×18 k-mesh, 4 steps): 5 s on 4 vCPUs (Intel Xeon)"}], "GGAs": [{"method": "AM05", "program": "VASP 6.6.1", "values": {"volume": 18.54, "a": 5.293}}, {"method": "BLYP", "program": "our DFT code", "values": {"volume": 19.98, "a": 5.427}, "vCPU_hours": 0.028, "longest_run": "Our DFT code, BLYP relaxation (2 atoms, 14×14×14 k-mesh, 5 steps): 5 s on 4 vCPUs (AMD EPYC)"}, {"method": "PBE", "program": "VASP 6.6.1", "values": {"volume": 19.15, "a": 5.351}}, {"method": "PBE", "program": "our DFT code", "values": {"volume": 19.13, "a": 5.348}, "vCPU_hours": 0.026, "longest_run": "Our DFT code, PBE relaxation (2 atoms, 14×14×14 k-mesh, 4 steps): 5 s on 4 vCPUs (Intel Xeon)"}, {"method": "PBEsol", "program": "our DFT code", "values": {"volume": 18.55, "a": 5.294}, "vCPU_hours": 0.027, "longest_run": "Our DFT code, PBEsol relaxation (2 atoms, 18×18×18 k-mesh, 5 steps): 5 s on 4 vCPUs (AMD EPYC)"}, {"method": "PBEsol", "program": "VASP 6.6.1", "values": {"volume": 18.59, "a": 5.298}}, {"method": "revPBE", "program": "our DFT code", "values": {"volume": 19.35, "a": 5.369}, "vCPU_hours": 0.026, "longest_run": "Our DFT code, revPBE relaxation (2 atoms, 14×14×14 k-mesh, 4 steps): 4 s on 4 vCPUs (AMD EPYC)"}, {"method": "RPBE", "program": "our DFT code", "values": {"volume": 19.44, "a": 5.377}, "vCPU_hours": 0.026, "longest_run": "Our DFT code, RPBE relaxation (2 atoms, 5,488 k-points, 4 steps): 5 s on 4 vCPUs (AMD EPYC)"}], "GGAs with dispersion forces": [{"method": "BEEF-vdW", "program": "VASP 6.6.1", "values": {"volume": 19.24, "a": 5.359}}, {"method": "optB86b-vdW", "program": "VASP 6.6.1", "values": {"volume": 18.92, "a": 5.33}}, {"method": "optB88-vdW", "program": "VASP 6.6.1", "values": {"volume": 19.21, "a": 5.356}}, {"method": "rev-vdW-DF2", "program": "VASP 6.6.1", "values": {"volume": 18.95, "a": 5.332}}, {"method": "rVV10", "program": "VASP 6.6.1", "values": {"volume": 19.7, "a": 5.402}}, {"method": "vdW-DF-cx", "program": "VASP 6.6.1", "values": {"volume": 18.73, "a": 5.312}}, {"method": "vdW-DF2", "program": "VASP 6.6.1", "values": {"volume": 20.5, "a": 5.474}}, {"method": "vdW-DF3-opt2", "program": "VASP 6.6.1", "values": {"volume": 18.89, "a": 5.326}}], "meta-GGAs": [{"method": "LAK", "program": "VASP 6.6.1", "values": {"volume": 19.83, "a": 5.413}}, {"method": "MS2", "program": "VASP 6.6.1", "values": {"volume": 18.71, "a": 5.309}}, {"method": "OFR2", "program": "VASP 6.6.1", "values": {"volume": 18.85, "a": 5.323}}, {"method": "revTPSS", "program": "VASP 6.6.1", "values": {"volume": 18.96, "a": 5.333}}, {"method": "r²SCAN", "program": "our DFT code", "values": {"volume": 19.29, "a": 5.364}, "vCPU_hours": 0.046, "longest_run": "Our DFT code, r²SCAN relaxation (2 atoms, 5,488 k-points, 4 steps): 7 s on 4 vCPUs (AMD EPYC)"}, {"method": "r²SCAN", "program": "VASP 6.6.1", "values": {"volume": 19.31, "a": 5.366}}, {"method": "r²SCAN+D4", "program": "our DFT code", "values": {"volume": 19.14, "a": 5.35}, "vCPU_hours": 0.03, "longest_run": "Our DFT code, r²SCAN+D4 relaxation (2 atoms, 5,488 k-points, 3 steps): 6 s on 4 vCPUs (AMD EPYC)"}, {"method": "r²SCAN+rVV10", "program": "our DFT code", "values": {"volume": 19.12, "a": 5.348}, "vCPU_hours": 0.059, "longest_run": "Our DFT code, r²SCAN+rVV10 relaxation (2 atoms, 14×14×14 k-mesh, 5 steps): 9 s on 4 vCPUs (Intel Xeon Platinum 8259CL)"}, {"method": "r²SCAN-L", "program": "VASP 6.6.1", "values": {"volume": 19.25, "a": 5.36}}, {"method": "SCAN", "program": "VASP 6.6.1", "values": {"volume": 19.15, "a": 5.351}}], "hybrid functionals": [{"method": "B3LYP", "program": "our DFT code", "values": {"volume": 19.89, "a": 5.419}, "vCPU_hours": 1.6, "longest_run": "Our DFT code, B3LYP relaxation (2 atoms, 11×11×11 k-mesh, 5 steps): 5.8 min on 16 vCPUs (Intel Xeon)"}, {"method": "HSE06", "program": "our DFT code", "values": {"volume": 19.18, "a": 5.353}, "vCPU_hours": 0.48, "longest_run": "Our DFT code, HSE06 relaxation (2 atoms, 11×11×11 k-mesh, 4 steps): 98 s on 16 vCPUs (AMD EPYC)"}, {"method": "HSE06", "program": "VASP 6.6.1", "values": {"volume": 19.23, "a": 5.358}}, {"method": "HSE06+D3", "program": "our DFT code", "values": {"volume": 18.54, "a": 5.293}, "vCPU_hours": 0.71, "longest_run": "Our DFT code, HSE06+D3 relaxation (2 atoms, 11×11×11 k-mesh, 5 steps): 2.4 min on 16 vCPUs (Intel Xeon)"}, {"method": "HSEsol", "program": "our DFT code", "values": {"volume": 18.83, "a": 5.32}, "vCPU_hours": 0.77, "longest_run": "Our DFT code, HSEsol relaxation (2 atoms, 11×11×11 k-mesh, 5 steps): 2.7 min on 16 vCPUs (Intel Xeon)"}, {"method": "PBE0", "program": "our DFT code", "values": {"volume": 19.25, "a": 5.36}, "vCPU_hours": 0.52, "longest_run": "Our DFT code, PBE0 relaxation (2 atoms, 11×11×11 k-mesh, 4 steps): 1.8 min on 16 vCPUs (Intel Xeon)"}, {"method": "r²SCAN0", "program": "our DFT code", "values": {"volume": 19.43, "a": 5.376}, "vCPU_hours": 0.54, "longest_run": "Our DFT code, r²SCAN0 relaxation (2 atoms, 11×11×11 k-mesh, 4 steps): 1.9 min on 16 vCPUs (Intel Xeon)"}, {"method": "r²SCANh", "program": "our DFT code", "values": {"volume": 19.34, "a": 5.368}, "vCPU_hours": 0.46, "longest_run": "Our DFT code, r²SCANh relaxation (2 atoms, 11×11×11 k-mesh, 4 steps): 94 s on 16 vCPUs (AMD EPYC)"}]}, "without_a_value": [{"methods": ["revPBE+D3 in our DFT code"]}, {"methods": ["r²SCAN+D3 in our DFT code"]}, {"methods": ["r²SCAN in ABINIT"], "why": "Our set-up doesn't run it."}, {"methods": ["PBE+D3 in our DFT code"]}], "notes_on_the_results": {"notes_on_several_methods": [{"methods": ["MACE-MPA-0 (a learned potential that was trained on PBE), at its own relaxed structure and not DFT's", "PET-MAD (a learned potential that was trained on r²SCAN), at its own relaxed structure and not DFT's", "PET-OMat (a learned potential that was trained on PBE), at its own relaxed structure and not DFT's", "PET-OMATPES (a learned potential that was trained on r²SCAN), at its own relaxed structure and not DFT's"], "note": "The two that learned r²SCAN differ by 5% in volume, so the structure above is doubtful, and the other's may be the nearer to r²SCAN's own."}]}}